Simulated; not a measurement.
{"formula": "Cr2PdAu6", "space_group": "C2/m", "property": "relaxed structure and formation energy", "method": {"name": "r²SCAN", "program": "dft", "known_error": "On magnetic metals in our tests, it missed measured formation enthalpies by 0.08 eV per atom and volumes by 2% on average. Its competing phases and elements may have used any of our builds. Put on one zero, their energies agreed within 0.13 meV per atom in nine of ten, but about one magnetic run in fifty ended in another state."}, "notes": ["A learned potential took the relaxation's first steps, and DFT finished it. No distortion of lower symmetry was looked for, except any that an order of spins or orbitals brings, so the crystal may be unstable against one.", "The values with spin–orbit coupling rest on a further run, with no atom moved and the spins started along c. All the others leave it out.", "The hull is built from a list of measured and predicted phases of these elements, in the same method. Most of those were relaxed by a learned potential and then loosely by DFT, which in a few left the potential's cell as it was.", "In our tests the cohesive energies of 22 transition metals missed by 0.4 eV per atom on average, and a compound carries its elements' errors in proportion.", "The states at the Fermi level are averaged over about 0.1 eV.", "A label such as Au1 counts that element's sites, in the structure's order.", "The formation energy is relative to antiferromagnetic bcc Cr, fcc Pd (ferromagnetic in r²SCAN, unlike the real metal; the moments lower that metal by about 10 meV per Pd atom) and fcc Au.", "Our list of phases has no other structure of this formula, so none was compared.", "r²SCAN puts the magnetic metals Cr, Fe and Co too low in energy beside many of their compounds, so one that has been made can seem unstable, most of all where that element is among its competing phases. In our tests, the formation energies of CoSb, Co₂P, Zr₂Co, HfCo₂, FeGe, FeSi and Cr₃Si lay about 0.1 to 0.2 eV per atom above measured ones, but those of Pt's alloys with Cr or Fe (CrPt₃, FePt, FePt₃ and Fe₃Pt) lay about as far below.", "r²SCAN can give a metal moments that are too large, or that the real one lacks, and can choose the wrong order."], "structure": {"cell": {"a": 12.277, "b": 4.004, "c": 6.47, "beta": 109.22}, "sites": [["Cr", "4i", 0.4442, 0, 0.6664], ["Pd", "2a", 0, 0, 0], ["Au", "4i", 0.1058, 0, 0.6671], ["Au", "4i", 0.2196, 0, 0.3358], ["Au", "4i", 0.3382, 0, 0.9987]], "relaxed_in": "r²SCAN", "before_relaxation": {"source": "a calculated one from the Alexandria database", "space_group": "C2/m", "cell": {"a": 12.444, "b": 3.994, "c": 6.542, "beta": 108.59}, "sites": [["Cr", "4i", 0.444, 0, 0.676], ["Pd", "2a", 0, 0, 0], ["Au", "4i", 0.1047, 0, 0.6627], ["Au", "4i", 0.2199, 0, 0.3352], ["Au", "4i", 0.3374, 0, 0.9993]]}}, "values": {"formation_energy_eV_per_atom": -0.118, "energy_above_hull_meV_per_atom": 0, "cohesive_energy_eV_per_atom": 3.63, "band_gap_eV": 0.0, "states_at_fermi_level_per_eV_per_atom": 0.31, "unenhanced_sommerfeld_coefficient_mJ_per_K2_per_mol_of_atoms": 0.72, "density_g_per_cm3": 15.4, "volume_Å3_per_atom": 16.68, "magnetic_order": "antiferromagnetic", "kind_of_order_is_decided_in_this_method": true, "net_moment_μB_per_formula_unit": 0.0, "formation_energy_with_spin_orbit_eV_per_atom": -0.127, "band_gap_with_spin_orbit_eV": 0.0, "states_at_fermi_level_with_spin_orbit_per_eV_per_atom": 0.32, "dimensions_of_bonding": 3, "is_polar": false, "nearest_neighbours_Å": {"Au–Au": 2.78, "Cr–Au": 2.82, "Pd–Au": 2.82}, "neighbours": {"Cr": "9 Au at 2.82 to 2.88 Å, 2 Pd at 2.86 Å and 1 Cr at 2.91 Å [cuboctahedron]", "Pd": "8 Au (4 at 2.82, 2 at 2.85 and 2 at 2.86 Å) and 4 Cr at 2.86 Å [cuboctahedron]", "Au1": "7 Au at 2.78 to 2.95 Å, 4 Cr (2 at 2.82 and 2 at 2.86 Å) and 1 Pd at 2.86 Å [cuboctahedron]", "Au2": "3 Cr (2 at 2.83 and 1 at 2.88 Å), 8 Au at 2.83 to 2.99 Å and 1 Pd at 2.85 Å [cuboctahedron]", "Au3": "2 Pd at 2.82 Å, 2 Cr at 2.83 and 2.86 Å and 8 Au (4 at 2.86, 3 at 2.95 and 1 at 2.99 Å) [cuboctahedron]"}, "lowest_mixture_of_other_formulas": [{"formula": "Pd3Au8", "space_group": "C2/m", "share_of_atoms": 0.407, "formation_energy_eV_per_atom": -0.099, "structure_is_from": "Alexandria"}, {"formula": "CrAu", "space_group": "P4/mmm", "share_of_atoms": 0.346, "formation_energy_eV_per_atom": -0.147, "structure_is_by_analogy": true}, {"formula": "CrAu4", "space_group": "I4/m", "share_of_atoms": 0.247, "formation_energy_eV_per_atom": -0.08, "structure_is_from": "the Materials Project"}], "energy_above_that_mixture_meV_per_atom": -7}, "run_times": {"relaxation_and_ground_state": ["The learned potential PET-OMat, first guess at the structure, which DFT may not use (9 atoms): 9 s on 4 vCPUs (AMD EPYC).", "r²SCAN single point (9 atoms, 72 k-points, spin-polarised): 13 s on 4 vCPUs (AMD EPYC).", "r²SCAN single point, 15 runs (spin-polarised): from 11 s (9 atoms, 300 k-points, light settings) to 41 s (18 atoms, 180 k-points, light settings) on 16 vCPUs (AMD EPYC), summing to 6.3 min.", "r²SCAN relaxation, 2 runs (spin-polarised): 19 s (9 atoms, 270 k-points, 4 steps) and 41 s (18 atoms, 144 k-points, 5 steps) on 16 vCPUs (AMD EPYC).", "r²SCAN single point with band energies (18 atoms, 288 k-points, bands at 232 k-points, spin-polarised): 81 s on 16 vCPUs (AMD EPYC).", "r²SCAN single point with density of states (18 atoms, 100 k-points, 800-point k-mesh for the density of states, spin-polarised): 53 s on 16 vCPUs (AMD EPYC).", "r²SCAN+SOC single point with density of states (18 atoms, 100 k-points, 800-point k-mesh for the density of states): 3.7 min on 16 vCPUs (Intel Xeon).", "Together these used 3.6 vCPU-hours."]}}